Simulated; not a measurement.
{"formula": "YPt4Al3", "space_group": "R-3m", "property": "Bader charges", "method": {"name": "r²SCAN, with Bader's analysis of the density", "program": "our DFT code", "known_error": "In our tests on over 100 crystals, our DFT code's and VASP's mean charges of an element differed by 0.01 e in the median, and by about 0.3 e at most, in perchlorates, where our DFT code's match a calculation with all the electrons."}, "notes": ["Sites are numbered by element in the order of the structure's list, and are given only where an element's atoms differ by 0.05 e or more.", "A Bader charge is not an oxidation state: in a salt it's usually smaller, and in an alloy it also counts how the atoms share the space.", "Our own script averages the atoms' charges, and gives any maximum of the density on a bond between two like atoms of a non-metal or metalloid to those atoms.", "Electrons between the atoms, as in an electride, count as an atom's unless the density has a maximum there.", "The values leave out spin–orbit coupling."], "values": {"mean_charges_e": {"Y": 1.87, "Pt": -2.06, "Al": 2.12}, "charges_of_unlike_sites_e": {"Pt1": -1.68, "Pt2": -2.44, "Al1": 2.25, "Al2": 2.06}, "mean_basin_volumes_Å3": {"Y": 15.0, "Pt": 25.8, "Al": 5.4}}, "structure": {"cell": {"a": 4.252, "c": 25.719}, "sites": [["Y", "3a", 0, 0, 0], ["Pt", "6c", 0, 0, 0.1355], ["Pt", "6c", 0, 0, 0.4034], ["Al", "3b", 0, 0, 0.5], ["Al", "6c", 0, 0, 0.2427]], "relaxed_in": "r²SCAN", "starting_structure": "a calculated one from the Alexandria database"}, "ground_state": {"method": "r²SCAN", "program": "our DFT code", "energy_above_hull_meV_per_atom": 43, "magnetic_order": "none"}, "run_times": {"this_property": ["Our DFT code, r²SCAN single point with Bader charges (8 atoms, 722 k-points): 19 s on 4 vCPUs (AMD EPYC)."]}}